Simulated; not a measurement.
{"material": "amorphous Si₆₁K₂₈B₁₁ oxide", "family": "silicate glasses and oxynitrides", "design": {"base": "Si", "second": "K", "second_percent": 28, "third": "B", "third_percent": 11, "fourth": null, "fourth_percent": 0, "nitrogen": 0}, "nominal_atomic_percent": {"B": 4.36, "K": 11.09, "O": 60.4, "Si": 24.16}, "method": "One cell of this glass, which learned potentials quenched from the melt and DFT then relaxed. One cell's values scatter about the glass's. Springs kept the hot anions from pairing. So fast a quench leaves more disorder than a real glass has, and the composition may really crystallise or unmix. VASP then calculated the cells in r²SCAN+rVV10 at one k-point, without spin. A cell counts as relaxed if no force is over 0.15 eV/Å. A learned potential proposes how the ions follow a strain or a field, and directions in which it slides are pinned. That can leave one cell's modulus a fifth too high. The moduli are Voigt's averages, an upper bound. Neighbours are counted within 1.32 times the cation's usual distance to its three nearest anions, and their means are over the cations. The mean bond length averages each kind of bond's median. The formation energy is from the elements' crystals and molecules, whose runs had their own cutoff and k-meshes, with no correction. The electrons' responses are plain r²SCAN's. The spectrum is of independent electrons on a finer mesh, with the empty bands raised by HSE06's shift. Tauc's line is fitted where α is 30,000 to 200,000 per cm, and no gap is given where it ends well below the cells' lowest transitions. The index is at 633 nm, from ε∞ in a finite field, with that spectrum's dispersion.", "check_against_measurements": {"summary": "Against measurements on dense films and bulk glasses of oxides and oxynitrides, this method's mean error, and its root-mean-square error in a change, were: density 1% low and 5% (45 cases); Young's modulus 18% low and 21% (29 cases); index 1% high and 3% (34 cases); dielectric constant κ 3% low and 37% (76 cases); Tauc gap 13% low and 23% (31 cases, and 1 with no value). Over amorphous materials of all sorts, they were 1% high and 2% for 50 bond lengths, and 1% high and 13% for 53 coordination numbers. No formation energy or thermal conductivity was compared.", "properties": {"density": {"bar": "met", "least_change_taken_as_resolved": "12%"}, "Young's modulus": {"bar": "missed, with an error in a change of 21% (23% among films), against a bar of 11% and 64% for predicting no change", "least_change_taken_as_resolved": "26%"}, "refractive index": {"bar": "missed, with an error in a change of 4.1% among films, against a bar of 3.5% and 19% for predicting no change", "least_change_taken_as_resolved": "7%"}, "dielectric constant κ": {"bar": "missed, with an error in a change of 37% (45% among films), against a bar of 15% and 90% for predicting no change", "least_change_taken_as_resolved": "57%"}, "Tauc gap": {"bar": "missed, with an error in a change of 23%, against a bar of 9% and 39% for predicting no change", "least_change_taken_as_resolved": "26%"}, "mean bond length": {"bar": "missed, with an error in a change of 2.7% among films, against a bar of 2% and 22% for predicting no change", "least_change_taken_as_resolved": "4%"}, "mean coordination number": {"bar": "missed, with an error in a change of 13% (15% among films), against a bar of 10% and 69% for predicting no change", "least_change_taken_as_resolved": "17%"}}}, "atoms_in_the_cell": {"B": 4, "K": 10, "O": 59, "Si": 24}, "density_g_per_cm3": 2.268, "youngs_modulus_gpa": 40.001, "mean_coordination": 4.474, "mean_bond_length_angstrom": 2.04, "formation_energy_ev_per_atom": -2.831, "static_dielectric_constant": 5.394, "refractive_index": 1.477, "tauc_gap_ev": 6.431, "bulk_modulus_gpa": 23.429, "shear_modulus_gpa": 16.455, "electronic_dielectric_constant": 2.156, "hse06_gap_between_levels_at_gamma_ev": 5.243, "failures": [], "structure_from_the_learned_potential": {"cubic_cell_side_angstrom": 11.49, "positions_angstrom": {"B": [[10.592, 7.503, 3.519], [8.416, 5.656, 9.418], [5.024, 5.046, 4.267], [10.68, 2.053, 3.417]], "K": [[3.521, 2.367, 3.104], [11.419, 10.699, 4.831], [4.355, 0.892, 11.188], [9.374, 1.358, 6.68], [2.369, 1.86, 7.385], [11.248, 4.091, 9.518], [6.655, 4.699, 7.064], [10.581, 6.836, 7.13], [8.188, 0.186, 10.161], [7.578, 5.076, 1.031]], "O": [[7.053, 5.305, 9.617], [3.707, 9.924, 0.974], [11.369, 7.53, 4.664], [5.949, 6.176, 4.392], [5.06, 5.655, 11.237], [1.215, 9.029, 1.485], [5.757, 3.807, 4.004], [8.072, 10.793, 2.721], [3.957, 3.331, 0.664], [3.026, 10.838, 6.578], [6.154, 7.77, 9.799], [2.068, 6.575, 5.875], [3.8, 0.373, 8.834], [8.907, 6.522, 10.43], [8.367, 4.258, 3.549], [11.455, 2.31, 4.498], [7.655, 2.835, 5.675], [0.913, 9.152, 8.363], [5.547, 10.338, 7.351], [6.057, 10.462, 10.501], [6.863, 10.44, 5.035], [11.47, 3.062, 7.042], [4.099, 7.786, 2.433], [4.668, 5.93, 8.679], [1.681, 4.061, 5.217], [5.949, 8.398, 0.74], [10.824, 2.684, 2.226], [9.889, 6.391, 3.166], [1.618, 11.157, 11.474], [2.817, 4.729, 10.164], [10.378, 10.514, 7.272], [2.865, 11.363, 4.001], [3.571, 9.13, 8.464], [10.549, 8.083, 0.191], [2.204, 8.703, 10.642], [10.012, 8.587, 9.129], [8.406, 6.344, 5.253], [4.242, 4.895, 5.536], [9.114, 5.219, 8.42], [11.152, 1.512, 11.386], [11.008, 10.927, 9.825], [10.722, 10.604, 0.944], [1.971, 9.035, 4.886], [8.181, 9.014, 10.961], [10.536, 4.718, 5.132], [7.265, 1.87, 3.169], [8.839, 1.312, 1.136], [4.507, 9.322, 5.133], [1.904, 6.792, 3.282], [2.156, 6.903, 8.794], [6.608, 8.091, 6.147], [5.607, 10.014, 2.721], [2.827, 5.82, 1.034], [9.564, 3.635, 11.479], [2.65, 4.672, 7.557], [9.746, 1.048, 3.6], [10.506, 8.663, 2.79], [7.433, 8.298, 3.659], [4.084, 5.24, 3.195]], "Si": [[10.058, 2.399, 0.777], [1.537, 7.516, 4.667], [0.03, 11.445, 11.267], [9.305, 5.34, 4.296], [5.86, 9.55, 5.994], [2.231, 9.693, 0.406], [9.395, 8.044, 10.531], [2.714, 5.072, 5.967], [7.002, 9.877, 3.516], [10.938, 9.85, 8.565], [2.227, 8.503, 9.041], [11.09, 9.065, 1.34], [3.684, 4.758, 0.107], [3.086, 5.582, 8.824], [0.143, 3.554, 5.567], [7.052, 7.209, 4.841], [4.836, 9.012, 1.721], [5.74, 6.221, 9.882], [8.418, 0.878, 2.642], [3.264, 6.4, 2.473], [4.0, 10.626, 7.914], [7.227, 3.168, 4.214], [6.519, 9.012, 10.818], [3.13, 10.237, 5.046]]}}, "structure_relaxed_by_dft": {"cubic_cell_side_angstrom": 11.454, "positions_angstrom": {"B": [[10.545, 7.479, 3.509], [8.399, 5.596, 9.361], [4.996, 5.034, 4.247], [10.641, 2.036, 3.397]], "K": [[3.423, 2.359, 3.135], [11.388, 10.683, 4.785], [4.438, 0.907, 11.236], [9.311, 1.364, 6.646], [2.284, 1.824, 7.523], [11.211, 4.055, 9.518], [6.609, 4.667, 7.042], [10.606, 6.716, 7.145], [8.192, 0.229, 10.078], [7.613, 5.217, 1.059]], "O": [[7.027, 5.294, 9.603], [3.724, 9.907, 0.936], [11.3, 7.52, 4.675], [5.922, 6.164, 4.377], [5.023, 5.654, 11.215], [1.236, 9.026, 1.472], [5.719, 3.804, 3.939], [8.049, 10.737, 2.679], [3.922, 3.327, 0.692], [3.059, 10.856, 6.568], [6.14, 7.759, 9.785], [2.043, 6.523, 5.856], [3.788, 0.324, 8.893], [8.939, 6.478, 10.337], [8.339, 4.217, 3.51], [11.423, 2.272, 4.482], [7.599, 2.827, 5.637], [0.924, 9.146, 8.283], [5.566, 10.326, 7.354], [6.09, 10.448, 10.501], [6.868, 10.409, 5.028], [11.425, 3.047, 7.03], [4.068, 7.78, 2.424], [4.639, 5.929, 8.655], [1.688, 4.012, 5.195], [5.966, 8.373, 0.766], [10.796, 2.669, 2.209], [9.854, 6.36, 3.146], [1.621, 11.17, 11.435], [2.796, 4.708, 10.137], [10.336, 10.507, 7.215], [2.84, 11.278, 3.959], [3.58, 9.064, 8.385], [10.566, 8.052, 0.163], [2.191, 8.72, 10.574], [10.0, 8.561, 9.066], [8.381, 6.294, 5.24], [4.24, 4.865, 5.535], [9.063, 5.107, 8.359], [11.092, 1.534, 11.312], [10.993, 10.894, 9.773], [10.689, 10.583, 0.93], [1.961, 8.999, 4.962], [8.194, 8.957, 10.937], [10.515, 4.678, 5.092], [7.204, 1.834, 3.137], [8.805, 1.313, 1.113], [4.507, 9.288, 5.152], [1.85, 6.819, 3.264], [2.116, 6.875, 8.765], [6.611, 8.061, 6.15], [5.579, 9.991, 2.737], [2.782, 5.827, 1.027], [9.502, 3.672, 0.008], [2.632, 4.634, 7.543], [9.692, 1.045, 3.581], [10.479, 8.634, 2.767], [7.424, 8.263, 3.65], [4.019, 5.253, 3.21]], "Si": [[10.009, 2.417, 0.766], [1.502, 7.501, 4.678], [0.027, 11.43, 11.217], [9.272, 5.299, 4.271], [5.869, 9.525, 6.0], [2.238, 9.7, 0.383], [9.408, 8.004, 10.473], [2.707, 5.029, 5.951], [6.989, 9.84, 3.506], [10.909, 9.832, 8.5], [2.219, 8.484, 8.98], [11.074, 9.044, 1.325], [3.651, 4.751, 0.123], [3.06, 5.561, 8.799], [0.147, 3.515, 5.546], [7.037, 7.179, 4.836], [4.827, 8.995, 1.718], [5.714, 6.212, 9.86], [8.375, 0.861, 2.612], [3.212, 6.409, 2.468], [4.014, 10.588, 7.91], [7.177, 3.144, 4.166], [6.537, 8.989, 10.806], [3.127, 10.2, 5.055]]}}, "run_times": ["melt and quench on the learned potential PET-MAD-S 1.6 (with VASP's single points, to correct its pressure), 6 runs (97 to 103 atoms): 5,951 to 6,383 s each on 4 vCPUs (AMD EPYC).", "r²SCAN+rVV10 relaxation in VASP, 6 runs (97 to 103 atoms): 486 to 3,406 s each on 16 vCPUs (AMD EPYC).", "r²SCAN response to a field in VASP, 4 runs (97 to 103 atoms): 703 to 2,268 s each on 16 vCPUs (AMD EPYC, Intel Xeon).", "r²SCAN+rVV10 force constants in VASP, 4 runs (97 to 103 atoms): 462 to 1,414 s each on 16 vCPUs (AMD EPYC, Intel Xeon).", "r²SCAN+rVV10 elastic constants in VASP, 5 runs (97 to 103 atoms): 838 to 2,429 s each on 16 vCPUs (AMD EPYC, Intel Xeon).", "HSE06 levels in VASP, 4 runs (97 to 103 atoms): 167 to 294 s each on 16 vCPUs (AMD EPYC, Intel Xeon).", "r²SCAN optical spectrum in VASP, 4 runs (97 to 103 atoms): 600 to 1,291 s each on 16 vCPUs (AMD EPYC, Intel Xeon).", "r²SCAN response to a field in VASP (again, by damped steps, as the Born charges had missed their sum rule) (103 atoms): 3,022 s on 16 vCPUs (AMD EPYC).", "r²SCAN+rVV10 elastic constants in VASP, with no result: 1,372 s on 16 vCPUs (AMD EPYC)."]}